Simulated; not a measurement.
{"formula": "Ca2YIn2", "space_group": "Pnma", "property": "Bader charges", "method": {"name": "r²SCAN, with Bader's analysis of the density", "program": "our DFT code", "known_error": "In our tests on over 100 crystals, our DFT code's and VASP's mean charges of an element differed by 0.01 e in the median, and by about 0.3 e at most, in perchlorates, where our DFT code's match a calculation with all the electrons."}, "notes": ["Sites are numbered by element in the order of the structure's list, and are given only where an element's atoms differ by 0.05 e or more.", "A Bader charge is not an oxidation state: in a salt it's usually smaller, and in an alloy it also counts how the atoms share the space.", "Our own script averages the atoms' charges, and gives any maximum of the density on a bond between two like atoms of a non-metal or metalloid to those atoms.", "Electrons between the atoms, as in an electride, count as an atom's unless the density has a maximum there."], "values": {"mean_charges_e": {"Ca": 1.23, "Y": 1.41, "In": -1.93}, "charges_of_unlike_sites_e": {"Ca1": 1.26, "Ca2": 1.2, "In1": -2.2, "In2": -1.67}, "mean_basin_volumes_Å3": {"Ca": 16.7, "Y": 20.6, "In": 45.8}}, "structure": {"cell": {"a": 6.773, "b": 5.306, "c": 16.205}, "sites": [["Ca", "4c", 0.0318, 0.25, 0.1452], ["Ca", "4c", 0.1822, 0.25, 0.7301], ["Y", "4c", 0.3493, 0.25, 0.9534], ["In", "4c", 0.0525, 0.25, 0.3477], ["In", "4c", 0.3639, 0.25, 0.5432]], "relaxed_in": "r²SCAN", "starting_structure": "a calculated one from the Alexandria database"}, "ground_state": {"method": "r²SCAN", "program": "our DFT code", "energy_above_hull_meV_per_atom": 42, "magnetic_order": "none"}, "run_times": {"this_property": ["Our DFT code, r²SCAN single point with Bader charges (20 atoms, 180 k-points): 29 s on 16 vCPUs (AMD EPYC)."]}}